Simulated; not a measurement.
{"formula": "SnS", "space_group": "R3m", "property": "Mössbauer parameters", "of": {"nucleus": "119Sn"}, "method": {"name": "r²SCAN+rVV10", "program": "dft", "known_error": "In our tests its isomer shifts missed 27 measured ones by 0.12 mm/s on average, and its splittings were typically a quarter off, and too large for tin(II)."}, "notes": ["The parameters are for atoms at rest. Velocities are for the γ ray of 23.87 keV. The splitting has the sign of eQVzz, for the excited level's tabulated quadrupole moment Q of −132 mb (Stone, IAEA, INDC(NDS)-0833, 2021).", "The isomer shift is against CaSnO₃ or SnO₂, from the density at the nucleus by a straight line that is fitted to the measured shifts of 27 sites. How well it ranks similar crystals hasn't been tested.", "Spin–orbit coupling is left out, which can move the gradients at and beside Sn. In our tests it moved some heavy elements' by next to nothing, and Bi's in Bi₂Se₃ by over half.", "The remaining notes are on the crystal's structure and ground state.", "The ground state's two gaps alone don't show whether spin–orbit coupling has inverted the bands.", "With spin–orbit coupling a gap in r²SCAN+rVV10 is usually too narrow, unless the bands are inverted, so it needn't be nearer the real one than the gap without."], "caution": "The crystal's structure or ground state is in some doubt; see the notes after the results.", "values": {"sites": {"Sn": {"isomer_shift_mm_per_s": 3.74, "quadrupole_splitting_mm_per_s": 0.1, "Vzz_1e21_V_per_m2": -1.27, "asymmetry": 0, "Vzz_axis": "along c"}}}, "structure": {"cell": {"a": 4.07, "c": 10.263}, "sites": [["Sn", "3a", 0, 0, 0], ["S", "3a", 0, 0, 0.4768]], "relaxed_in": "r²SCAN+rVV10", "starting_structure": "a calculated one from the Open Quantum Materials Database"}, "ground_state": {"method": "r²SCAN+rVV10", "program": "dft", "energy_above_hull_meV_per_atom": 88, "magnetic_order": "none"}, "notes_on_the_results": {"notes": ["By Löwdin's projections, Sn's valence shell holds 1.87 s and 1.68 p electrons, of which the p orbital along the axis of Vzz holds 0.58 electrons, and the two across it 0.55 each on average. These counts move charge from anions to cations, so they compare only between sites with like neighbours, and to about 0.03 electron. In our tests an imbalance of under 0.2 electron followed the gradient poorly. In a few test crystals an s electron was worth about +3.6 mm/s of shift, and a p electron −0.4.", "The remaining notes are on the crystal's structure and ground state.", "The crystal lies 88 meV per atom above another structure of this formula, a measured one (COD 8104281) in space group Pnma.", "In r²SCAN+rVV10, a gap as narrow as this crystal's is often half the real one, or less."]}, "run_times": {"this_property": ["r²SCAN+rVV10 single point with electric field gradients (2 atoms, 9×9×9 k-mesh): 3 s on 4 vCPUs (AMD EPYC).", "r²SCAN+rVV10 single point (2 atoms, 9×9×9 k-mesh): 3 s on 4 vCPUs (AMD EPYC).", "Together these used 24 vCPU-seconds."]}}